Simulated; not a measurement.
{"formula": "Ba2NbO3N", "space_group": "Immm", "property": "electric field gradients and quadrupole couplings", "method": {"name": "r²SCAN", "program": "dft", "known_error": "In our tests on 74 crystals, 83 quadrupole couplings of various elements lay typically 10% from the measured ones, and within 25% four times in five, though small ones can be far off."}, "notes": ["The gradients are for atoms at rest. Vzz is the tensor's principal value of largest size. A coupling is the size of eQVzz/h, for the isotope's tabulated quadrupole moment Q (Stone, IAEA, INDC(NDS)-0833, 2021). A site's number counts its element's sites in the structure's order."], "caution": "Some of these results are doubtful; see the notes after them.", "structure": {"cell": {"a": 4.102, "b": 4.116, "c": 13.481}, "sites": [["Ba", "4i", 0, 0, 0.3546], ["Nb", "2a", 0, 0, 0], ["O", "2b", 0, 0.5, 0.5], ["O", "4i", 0, 0, 0.1511], ["N", "2d", 0.5, 0, 0.5]], "relaxed_in": "r²SCAN", "starting_structure": "a calculated one from the Alexandria database"}, "values": {"sites": {"Ba": {"Vzz_1e21_V_per_m2": -5.48, "asymmetry": 0.83, "isotope": "137Ba", "quadrupole_coupling_size_MHz": 31.3, "highest_NQR_line_MHz": 17.3}, "Nb": {"Vzz_1e21_V_per_m2": -12.9, "asymmetry": 0.73, "Vzz_axis": "along b (towards a neighbouring N)", "isotope": "93Nb", "quadrupole_coupling_size_MHz": 100, "highest_NQR_line_MHz": 15.9}, "O1": {"Vzz_1e21_V_per_m2": 2.11, "asymmetry": 0.66, "isotope": "17O", "quadrupole_coupling_size_MHz": 1.31, "highest_NQR_line_MHz": 0.366}, "O2": {"Vzz_1e21_V_per_m2": 1.55, "asymmetry": 0.17, "isotope": "17O", "quadrupole_coupling_size_MHz": 0.957, "highest_NQR_line_MHz": 0.286}, "N": {"Vzz_1e21_V_per_m2": -3.07, "asymmetry": 0.38, "isotope": "14N", "quadrupole_coupling_size_MHz": 1.52, "highest_NQR_line_MHz": 1.29}}}, "ground_state": {"method": "r²SCAN", "program": "dft", "energy_above_hull_meV_per_atom": 44, "magnetic_order": "none"}, "notes_on_the_results": {"notes": ["By Löwdin's projections, Nb's d orbitals hold 3.19 electrons, and dxy + dx²−y² − (dxz + dyz)/2 − dz² is −0.24, with z along the axis of Vzz. These counts move charge from anions to cations, so they compare only between sites with like neighbours, and to about 0.03 electron. A positive imbalance makes Vzz more positive, but uneven p orbitals, which aren't counted, often outweigh it.", "Where the asymmetry is near 1, Vzz's sign and axis say little.", "The remaining notes are on the crystal's structure and ground state.", "The crystal lies 44 meV per atom above another structure of this formula, one from OQMD in space group Cmcm.", "At its size, the gap in r²SCAN is typically 20 to 40% too narrow, by our tests, and can be under half the real one."]}, "run_times": {"this_property": ["r²SCAN single point with electric field gradients (7 atoms, 336 k-points): 9 s on 4 vCPUs (AMD EPYC).", "r²SCAN single point (7 atoms, 336 k-points): 11 s on 4 vCPUs (AMD EPYC).", "Together these used 80 vCPU-seconds."]}}